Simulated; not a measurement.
{"formula": "SrNiPdO4", "space_group": "Imma", "property": "band gap and magnetic moments under pressure", "method": {"name": "r²SCAN+U (U = 2.4 eV on Ni), from cells of slightly less and more volume with the shape and atoms relaxed, at 0 K", "program": "dft", "known_error": "In our tests of r²SCAN on nine mostly stiff crystals without moments, the gap's dE/d ln V was on average 1.0 eV from the measured one and its dE/dP 7 meV per GPa, though a soft crystal's error per GPa can be many times that, and those tests say nothing of a magnet's slopes."}, "notes": ["The remaining notes are on the crystal's structure and ground state.", "In our tests on oxides of divalent Mn or Ni, the gap in r²SCAN with a U was mostly too narrow, by up to 1.8 eV.", "r²SCAN+U can choose the wrong magnetic order, or give one to a crystal that really has none."], "caution": "Some of these results are doubtful; see the notes after them.", "structure": {"cell": {"a": 6.095, "b": 6.147, "c": 9.713}, "sites": [["Sr", "4e", 0, 0.25, 0.6364], ["Ni", "4c", 0.25, 0.25, 0.25], ["Pd", "4a", 0, 0, 0], ["O", "8h", 0, 0.0273, 0.208], ["O", "8i", 0.213, 0.25, 0.0241]], "relaxed_in": "r²SCAN+U (U = 2.4 eV on Ni)", "starting_structure": "a calculated one from the Alexandria database"}, "values": {"gap_slope_with_pressure_meV_per_GPa": -11.5, "gap_slope_with_log_volume_eV": 1.15, "least_direct_gap_slope_with_log_volume_eV": null, "log_moment_slope_with_log_volume": -0.03, "hydrostatic_bulk_modulus_GPa": 101}, "ground_state": {"method": "r²SCAN+U", "program": "dft", "energy_above_hull_meV_per_atom": 102, "band_gap_eV": 0.63, "magnetic_order": "ferromagnetic", "kind_of_order_is_decided_in_this_method": false}, "notes_on_the_results": {"notes": ["With 2% less and more volume (steps of 0.02 in ln V), and the shape and atoms relaxed, in the same magnetic order, the pressure changes by +1.91 and −2.12 GPa, which is a bulk modulus of 101 GPa. Each 1% of volume changes a by 0.96%, b by 0.57% and c by −0.53%.", "The r²SCAN+U gap changes by −20 meV when squeezed and by +27 meV when stretched, so dE/d ln V is 1.15 eV and dE/dP is −11.5 meV per GPa.", "The least direct gap changes by −15 meV when squeezed and by +25 meV when stretched. Those make no single slope. The squeezed side alone gives a dE/d ln V of 0.77 eV and the stretched side 1.24, and neither counts as a result.", "The integral of the spin density's size, which is 0.30 μB per atom, changes by +0.07% when squeezed and by −0.06% when stretched, so d ln m/d ln V is −0.03. The net moment doesn't change.", "In this method a strain lowers the structure's energy, so it is mechanically unstable, and these results are for it with its symmetry kept.", "The remaining notes are on the crystal's structure and ground state.", "The magnetic order is undecided, since the lowest states are too close to rank with confidence.", "The gap depends on the order: in r²SCAN+U and on the same k-points, another state, with opposed spins and no net moment, has a gap that is 0.13 eV wider."]}, "run_times": {"this_property": ["r²SCAN+U relaxation in a fixed cell, 8 runs (14 atoms, 200 k-points, spin-polarised): from 14 s (1 step) to 33 s (5 steps) on 16 vCPUs (AMD EPYC), summing to 2.9 min.", "r²SCAN+U single point with band energies, 3 runs (14 atoms, 200 k-points, bands at 56 k-points, spin-polarised): 14 to 21 s each on 16 vCPUs (AMD EPYC), summing to 55 s.", "Together these used 60 vCPU-minutes."]}}